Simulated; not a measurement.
{"formula": "Ag7SbSe6", "space_group": "R3", "property": "Bader charges", "method": {"name": "r²SCAN, with Bader's analysis of the density", "program": "our DFT code", "known_error": "In our tests on over 100 crystals, our DFT code's and VASP's mean charges of an element differed by 0.01 e in the median, and by about 0.3 e at most, in perchlorates, where our DFT code's match a calculation with all the electrons."}, "notes": ["Sites are numbered by element in the order of the structure's list, and are given only where an element's atoms differ by 0.05 e or more.", "A Bader charge is not an oxidation state: in a salt it's usually smaller, and in an alloy it also counts how the atoms share the space.", "Our own script averages the atoms' charges, and gives any maximum of the density on a bond between two like atoms of a non-metal or metalloid to those atoms.", "Electrons between the atoms, as in an electride, count as an atom's unless the density has a maximum there.", "The values leave out spin–orbit coupling.", "The remaining notes are on the crystal's structure and ground state.", "r²SCAN puts Cu's and Ag's filled d levels too high, so such a compound's gap is typically 0.6 to 1.1 eV too narrow, and can close."], "values": {"mean_charges_e": {"Ag": 0.33, "Sb": 1.18, "Se": -0.58}, "charges_of_unlike_sites_e": {"Se1": -0.55, "Se2": -0.6}, "mean_basin_volumes_Å3": {"Ag": 19.2, "Sb": 19.1, "Se": 27.1}}, "structure": {"cell": {"a": 7.367, "c": 20.168}, "sites": [["Ag", "3a", 0, 0, 0], ["Ag", "9b", 0.0027, 0.2387, 0.8851], ["Ag", "9b", 0.1019, 0.6718, 0.1258], ["Sb", "3a", 0, 0, 0.6697], ["Se", "9b", 0.0016, 0.6047, 0.9267], ["Se", "9b", 0.0636, 0.3306, 0.7478]], "relaxed_in": "r²SCAN", "starting_structure": "a calculated one from the Alexandria database"}, "ground_state": {"method": "r²SCAN", "program": "our DFT code", "energy_above_hull_meV_per_atom": 57, "magnetic_order": "none"}, "run_times": {"this_property": ["Our DFT code, r²SCAN single point with Bader charges (14 atoms, 324 k-points): 15 s on 16 vCPUs (AMD EPYC)."]}}